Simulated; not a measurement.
{"formula": "C5H4MnN2O5", "space_group": "P2_1", "property": "effective masses", "method": {"name": "r²SCAN+rVV10 without spin–orbit coupling or phonons, as the bare bands' conductivity masses, averaged over each edge's carriers at 300 K", "program": "The DFT code and BoltzTraP2 26.3.1", "known_error": "We have no test on magnets or on bands as narrow as its electrons' and holes', whose masses depend strongly on the functional, and whose real carriers often hop as small polarons."}, "notes": ["The layers lie in the bc plane.", "A carrier's mass is the harmonic mean over directions.", "The distance to the next band is the least at one k-point, among the states within 0.1 eV of the edge.", "The moments are held in their order, which a real crystal may have lost at 300 K. Another order, even of nearly the same energy, can halve or double a heavy mass.", "Values are capped at 50 mₑ. A heavier mass is only rough, and the interpolation's noise can make it far too light.", "Coordinates of k are in the reciprocal axes of the conventional cell.", "The remaining notes are on the crystal's structure and ground state.", "Without a U, the gap in r²SCAN+rVV10 of a compound with moments on an open d shell can be several times too narrow.", "r²SCAN+rVV10 can choose the wrong magnetic order, or give one to a crystal that really has none."], "caution": "Some of these results are doubtful; see the notes after them.", "values": {"electron_mass_mₑ": 7.3, "electron_masses_by_direction_mₑ": {"at 14° from a": 4.5, "along b": 8.3, "at 14° from the normal to the ab plane": 15}, "electron_mass_within_layers_mₑ": 7.8, "electron_density_of_states_mass_mₑ": 9.2, "effective_density_of_conduction_states_at_300_K_per_cm3": 6.9e+20, "conduction_bottom_at": "near k = (0.48, 0.18, −0.24)", "distance_to_the_next_conduction_band_of_its_spin_eV": 0.04, "hole_mass_mₑ": "over 50", "hole_masses_by_direction_mₑ": {"at 6° from a": 27, "at 6° from the normal to the ab plane": "over 50", "along b": "over 50"}, "hole_mass_within_layers_mₑ": "over 50", "hole_density_of_states_mass_mₑ": 22, "effective_density_of_valence_states_at_300_K_per_cm3": 2.6e+21, "valence_top_at": "zone-boundary point k = (0, 0, 0.5)", "distance_to_the_next_valence_band_of_its_spin_eV": 0.22}, "structure": {"cell": {"a": 7.035, "b": 7.152, "c": 7.728, "beta": 117.66}, "sites": [["Mn", "2a", 0.2183, -0.002, 0.3438], ["C", "2a", 0.0667, 0.3241, 0.044], ["C", "2a", 0.1184, 0.7422, 0.6193], ["C", "2a", 0.147, 0.8213, 0.9644], ["C", "2a", 0.2211, 0.7885, 0.8292], ["C", "2a", 0.4916, 0.8503, 0.1183], ["O", "2a", 0.0657, 0.1718, 0.4623], ["O", "2a", 0.0778, 0.3928, 0.8994], ["O", "2a", 0.2295, 0.2571, 0.1918], ["O", "2a", 0.231, 0.7757, 0.5328], ["O", "2a", 0.4559, 0.5325, 0.4479], ["N", "2a", 0.3177, 0.8616, 0.1418], ["N", "2a", 0.4394, 0.8099, 0.9316], ["H", "2a", 0.3552, 0.6127, 0.4688], ["H", "2a", 0.3447, 0.3654, 0.7693], ["H", "2a", 0.3747, 0.4299, 0.3621], ["H", "2a", 0.4531, 0.2929, 0.1228]], "relaxed_in": "r²SCAN+rVV10", "starting_structure": "a measured one from the Crystallography Open Database"}, "ground_state": {"method": "r²SCAN+rVV10", "program": "dft", "energy_above_hull_meV_per_atom": 126, "magnetic_order": "antiferromagnetic"}, "notes_on_the_results": {"notes": ["The conduction band comes within 0.02 eV of its bottom at a point near k = (0.49, 0.19, −0.22) too.", "Holes, whose edge lies at the zone-boundary point k = (0, 0, 0.5): 27.3 mₑ at 6° from a, 120 at 6° from the normal to the ab plane and 2400 along b, with a harmonic mean of 66. Within the layers the mass runs from 80 mₑ along c to 2400 along b, with a harmonic mean of 160. Their density-of-states mass, with all bands and valleys, is 22.2 mₑ. At the edge's own wavevector, the next band of its spin lies 0.32 eV lower. Among the states within 0.1 eV of the edge, that vertical distance falls to about 0.22 eV.", "HSE06 puts the conduction bottom at zone-boundary point k = (0.5, 0, −0.5), so the electrons' masses may differ from these.", "HSE06 puts the valence top at zone-boundary point k = (0, 0.5, 0), so the holes' masses may differ from these.", "The gap of these bands, 1.85 eV, is well under HSE06's, 3.51, so their edges may be other states than the real ones, or have other shapes."]}, "run_times": {"this_property": ["r²SCAN+rVV10 single point with band energies, 6 runs (34 atoms, 120 k-points, spin-polarised): from 52 s (bands at 1 k-point) to 2.2 min (bands at 320 k-points) on 16 vCPUs (AMD EPYC), summing to 8.9 min.", "BoltzTraP2, band interpolation and Boltzmann transport (34 atoms, 8 bands, 415 irreducible k-points): 6 s on 4 vCPUs (AMD EPYC).", "Together these used 2.4 vCPU-hours."]}}